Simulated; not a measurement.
{"material": "amorphous SiO₂/largely crystalline HfO₂ with an oxide layer of 50% Mg and 50% Y", "family": "dipole layers between amorphous silica and largely crystalline hafnia", "design": {"dopant": "Mg", "codopant": "Y", "share": 50}, "added_cations_1e14_per_cm2": {"Mg": 3.63, "Y": 3.63}, "method": "Learned potentials made this structure. NEP89 quenched the two films, and PET-MAD relaxed them, and then, with every mass set to 25 u, melted the middle of the stack at 5000 K, held it at 3200 K for 4.5 ps, cooled it to 1400 K in 9 ps and then to 100 K, and relaxed it. r²SCAN at 500 eV (PAW, Γ point, dipole correction) then relaxed it for up to 12 steps, towards 0.12 eV/Å. Atoms tagged 0 stayed where the potentials put them, and those tagged 2 moved as one body. The undoped stacks' and crystalline oxides' values were calculated beforehand in the DFT code, with the same PAW files. A threshold shift is the vacuum step of a blank, which is the same stack with a layer of HfO₂, less this stack's.", "check_against_measurements": "This method missed its check: for six elements, differences between mean shifts were 0.32 V off, where 0.25 was allowed and predicting no change gives 0.44. That supports a large change's direction, and not its size. The other quantities are unchecked. Measured with Y alone, in other stacks: −0.14 V for 0.1 nm of its oxide, and −0.22 V for 0.7 nm (Zheng et al., IEEE Transactions on Electron Devices, 2022).", "limits": "There is no silicon channel, gate metal or fixed charge, and the layer was put at the interface by hand. The potentials have no explicit long-range electrostatics. PET-MAD's energies favour large dipoles more than r²SCAN's do, so it probably exaggerates differences between layers. The slab's free faces can set its gap. The melt's height is fixed by an assumed volume for each oxide, which the added thickness mostly repeats.", "note": "This is one small glass. Its step scatters from glass to glass by 0.6 to 1.2 V, depending on the layer, so only the mean of many is a prediction. A state's shares are as the DFT code divides it among the atoms, and another division would give other shares.", "zero_of_the_shifts": "The blank only adds HfO₂ to HfO₂, which should shift nothing, yet its vacuum step lies 0.26 ± 0.05 V from that of the stack with no layer, for an unknown cause. So the zero of these shifts is unsure by about that much, and those from the blank were mostly more negative than the measured ones.", "threshold_shift_of_all_cells_V": {"mean": -0.422, "standard_error": 0.072, "cells": 128, "mean_from_the_stack_with_no_layer": -0.158}, "r2SCAN": {"vacuum_step_hafnia_less_silica_eV": -0.997, "slab_gap_eV": 4.308, "highest_filled_state_shares": {"Si": 0.0, "O": 0.96, "Hf": 0.04, "Mg": 0.0, "Y": 0.0}, "lowest_empty_state_shares": {"Si": 0.02, "O": 0.48, "Hf": 0.37, "Mg": 0.07, "Y": 0.07}, "threshold_shift_V": -0.781, "largest_force_left_eV_per_angstrom": 0.087, "dopants": {"Mg": {"effective_coordination_number": 4.21, "oxygen_bond_angstrom": 1.995, "share_of_its_oxygens_on_Si": 0.5, "share_of_its_oxygens_on_Hf": 0.62}, "Y": {"effective_coordination_number": 6.1, "oxygen_bond_angstrom": 2.306, "share_of_its_oxygens_on_Si": 0.35, "share_of_its_oxygens_on_Hf": 0.74}}, "Si_O_Si_bridges": 43, "oxygens_on_one_Si": 10, "O_O_bonds": 0}, "structure_from_the_learned_potentials": {"cell_angstrom": [10.5, 10.5, 29.0], "elements": "Si O O Si O O O O O O O O O O Si O O O O Si O Si O Si O O O Si O O Si O Si Si O O O O O Si O O Si Si Si Si Si O O O O O O Si Si O O O Si Si Si Si O O O O O O Si Si O O O O O Hf O O Hf Hf O O O Hf Hf O Hf O Hf O O Hf O O O O O O O O O O Hf Hf O Hf O Hf Hf Hf O O Hf O O O O O O O O Hf O O O O O O Hf O O Hf O Hf Hf O Hf O Hf Hf Hf O O O Mg O O O O Mg Mg O Y Y O O O O Y Y O Mg", "tags": "011000001100101101111111010100100110011011101011111001101100001100000110122221121212221222111222221221211121111121112211121121211222111122212122111111111111111111", "positions_angstrom": [[5.218, 5.362, 8.154], [1.927, 9.205, 12.669], [10.252, 1.994, 9.541], [4.324, 3.213, 6.265], [1.137, 1.319, 6.081], [6.629, 0.207, 6.284], [0.399, 10.289, 8.235], [4.559, 6.758, 7.595], [2.231, 2.631, 10.505], [1.703, 1.775, 12.866], [2.836, 3.386, 5.623], [2.194, 7.564, 6.811], [1.032, 8.576, 10.145], [7.838, 1.337, 8.401], [1.071, 2.978, 9.421], [9.028, 6.268, 10.179], [4.456, 1.588, 6.394], [9.009, 8.913, 9.909], [5.033, 7.101, 11.694], [8.2, 1.838, 12.587], [5.237, 5.375, 9.744], [4.319, 9.929, 9.596], [3.379, 0.332, 10.614], [5.135, 5.519, 11.337], [0.028, 6.51, 5.663], [8.113, 5.185, 13.935], [10.154, 7.907, 7.816], [1.155, 8.154, 11.723], [5.563, 3.87, 5.389], [4.366, 4.037, 7.688], [0.298, 2.283, 13.761], [4.326, 9.26, 6.443], [7.028, 4.199, 6.091], [9.455, 4.973, 9.298], [2.032, 6.804, 11.891], [3.38, 8.829, 8.807], [7.637, 2.713, 6.299], [5.542, 9.249, 10.412], [4.18, 1.921, 12.542], [1.472, 2.885, 6.36], [5.591, 9.237, 13.019], [7.505, 7.872, 11.754], [5.982, 8.42, 11.709], [0.607, 7.782, 6.493], [2.809, 5.891, 12.979], [0.201, 0.11, 6.614], [8.9, 7.674, 10.983], [6.44, 4.823, 11.935], [9.624, 2.618, 12.702], [10.079, 7.829, 12.106], [5.522, 4.605, 14.414], [1.792, 2.91, 7.951], [9.182, 0.542, 6.302], [6.83, 4.401, 13.468], [8.613, 2.149, 9.595], [9.522, 5.233, 7.712], [8.383, 3.764, 9.535], [10.397, 0.825, 14.385], [10.381, 8.952, 9.048], [7.81, 1.194, 6.799], [5.103, 0.162, 6.835], [3.623, 8.076, 7.382], [0.453, 4.461, 9.723], [7.987, 1.599, 10.998], [5.194, 0.178, 8.443], [0.514, 9.245, 5.779], [6.644, 5.122, 7.386], [0.252, 3.848, 5.887], [9.777, 5.136, 6.125], [2.935, 1.621, 11.564], [3.373, 4.589, 15.925], [8.309, 4.967, 5.403], [5.154, 2.341, 18.827], [5.448, 8.411, 21.786], [5.45, 5.692, 21.602], [1.952, 6.946, 23.183], [1.951, 5.692, 21.602], [5.201, 4.907, 17.542], [8.891, 3.339, 19.336], [5.446, 1.691, 23.175], [7.202, 9.734, 19.944], [3.697, 0.398, 23.54], [3.792, 9.97, 20.0], [7.198, 9.528, 22.072], [0.199, 4.283, 22.089], [1.946, 3.166, 21.793], [3.969, 8.319, 18.649], [7.195, 2.838, 23.609], [8.945, 1.691, 23.178], [8.948, 3.169, 21.796], [9.434, 8.289, 15.276], [3.945, 3.146, 17.511], [0.059, 1.537, 19.242], [7.198, 8.092, 23.605], [1.942, 0.442, 21.588], [8.952, 5.697, 21.608], [8.945, 0.444, 21.589], [1.95, 8.413, 21.785], [3.842, 10.191, 14.619], [0.196, 2.837, 23.611], [5.447, 0.44, 21.588], [9.352, 3.517, 17.529], [3.698, 4.281, 22.082], [1.787, 0.329, 19.531], [0.135, 4.383, 19.965], [5.419, 5.454, 19.459], [3.7, 8.094, 23.604], [1.815, 5.245, 19.197], [8.936, 10.173, 15.25], [3.134, 0.007, 16.464], [7.183, 4.442, 19.873], [3.675, 4.318, 19.844], [5.449, 6.944, 23.184], [1.926, 3.816, 17.775], [1.091, 6.316, 17.524], [2.683, 1.368, 18.052], [7.195, 0.396, 23.544], [3.702, 5.649, 23.556], [4.646, 2.016, 15.926], [6.705, 7.013, 15.94], [3.312, 6.697, 19.42], [3.699, 9.529, 22.068], [7.007, 9.995, 15.781], [2.17, 1.518, 15.548], [7.199, 5.649, 23.562], [5.263, 9.957, 17.871], [8.949, 8.415, 21.794], [0.213, 9.529, 19.853], [8.988, 10.459, 19.174], [5.449, 3.165, 21.79], [0.206, 5.65, 23.565], [1.945, 1.691, 23.176], [2.218, 9.326, 18.141], [5.754, 0.652, 19.503], [6.742, 8.503, 17.295], [1.906, 4.907, 13.827], [0.2, 9.531, 22.07], [0.194, 0.396, 23.545], [8.951, 6.948, 23.19], [4.812, 6.041, 15.792], [7.198, 4.283, 22.087], [1.576, 9.421, 15.758], [3.696, 2.838, 23.605], [0.203, 8.094, 23.604], [1.422, 4.969, 15.94], [0.454, 3.314, 14.983], [9.672, 0.268, 17.055], [7.746, 1.598, 19.218], [3.799, 4.925, 12.063], [8.259, 6.825, 14.778], [3.743, 8.643, 13.492], [4.218, 7.798, 16.712], [5.762, 0.648, 14.259], [3.342, 3.104, 14.29], [7.982, 0.48, 13.463], [5.869, 7.36, 18.837], [8.588, 8.697, 17.974], [7.033, 2.738, 13.337], [0.358, 8.345, 17.196], [0.478, 2.17, 17.01], [3.674, 6.792, 14.068], [1.686, 10.486, 14.121]]}, "structure_after_r2SCAN": {"cell_angstrom": [10.5, 10.5, 29.0], "elements": "Si O O Si O O O O O O O O O O Si O O O O Si O Si O Si O O O Si O O Si O Si Si O O O O O Si O O Si Si Si Si Si O O O O O O Si Si O O O Si Si Si Si O O O O O O Si Si O O O O O Hf O O Hf Hf O O O Hf Hf O Hf O Hf O O Hf O O O O O O O O O O Hf Hf O Hf O Hf Hf Hf O O Hf O O O O O O O O Hf O O O O O O Hf O O Hf O Hf Hf O Hf O Hf Hf Hf O O O Mg O O O O Mg Mg O Y Y O O O O Y Y O Mg", "tags": "011000001100101101111111010100100110011011101011111001101100001100000110122221121212221222111222221221211121111121112211121121211222111122212122111111111111111111", "positions_angstrom": [[5.218, 5.362, 8.154], [2.011, 8.937, 12.555], [10.231, 1.965, 9.534], [4.324, 3.213, 6.265], [1.137, 1.319, 6.081], [6.629, 0.207, 6.284], [0.399, 10.289, 8.235], [4.559, 6.758, 7.595], [2.187, 2.554, 10.498], [1.595, 1.468, 12.743], [2.836, 3.386, 5.623], [2.194, 7.564, 6.811], [1.028, 8.458, 10.088], [7.838, 1.337, 8.401], [1.051, 2.946, 9.414], [9.036, 6.26, 10.134], [4.456, 1.588, 6.394], [9.008, 8.932, 9.905], [4.996, 6.985, 11.695], [8.081, 1.596, 12.518], [5.319, 5.361, 9.724], [4.335, 9.897, 9.58], [3.339, 0.249, 10.551], [5.109, 5.405, 11.305], [0.028, 6.51, 5.663], [8.008, 4.793, 13.966], [10.154, 7.907, 7.816], [1.138, 7.957, 11.64], [5.563, 3.87, 5.389], [4.366, 4.037, 7.688], [0.208, 1.943, 13.647], [4.326, 9.26, 6.443], [7.028, 4.199, 6.091], [9.453, 4.945, 9.292], [1.849, 6.517, 11.782], [3.38, 8.829, 8.807], [7.637, 2.713, 6.299], [5.532, 9.162, 10.381], [4.085, 1.772, 12.511], [1.472, 2.885, 6.36], [5.562, 9.068, 12.996], [7.472, 7.768, 11.675], [5.951, 8.304, 11.667], [0.607, 7.782, 6.493], [2.676, 5.585, 12.824], [0.201, 0.11, 6.614], [8.886, 7.658, 10.936], [6.38, 4.67, 11.927], [9.514, 2.351, 12.654], [10.05, 7.804, 12.067], [5.356, 4.285, 14.321], [1.792, 2.91, 7.951], [9.182, 0.542, 6.302], [6.698, 4.105, 13.429], [8.595, 2.128, 9.598], [9.522, 5.233, 7.712], [8.378, 3.744, 9.556], [10.308, 0.476, 14.252], [10.381, 8.952, 9.048], [7.81, 1.194, 6.799], [5.103, 0.162, 6.835], [3.623, 8.076, 7.382], [0.445, 4.428, 9.721], [7.902, 1.482, 10.92], [5.194, 0.178, 8.443], [0.514, 9.245, 5.779], [6.644, 5.122, 7.386], [0.252, 3.848, 5.887], [9.777, 5.136, 6.125], [2.862, 1.487, 11.51], [3.162, 4.268, 15.857], [8.309, 4.967, 5.403], [4.977, 1.898, 18.694], [5.24, 7.901, 21.574], [5.241, 5.182, 21.39], [1.743, 6.436, 22.972], [1.742, 5.183, 21.39], [5.076, 4.472, 17.372], [8.689, 2.862, 19.123], [5.238, 1.181, 22.963], [6.988, 9.244, 19.701], [3.488, -0.112, 23.328], [3.592, 9.488, 19.809], [6.989, 9.019, 21.86], [-0.01, 3.774, 21.878], [1.737, 2.656, 21.581], [3.766, 7.853, 18.488], [6.987, 2.328, 23.397], [8.737, 1.181, 22.966], [8.74, 2.659, 21.585], [9.301, 7.907, 15.109], [3.755, 2.757, 17.434], [-0.153, 1.083, 19.08], [6.989, 7.583, 23.394], [1.733, -0.068, 21.377], [8.744, 5.187, 21.396], [8.737, -0.066, 21.377], [1.742, 7.903, 21.574], [3.785, 9.866, 14.561], [-0.012, 2.328, 23.399], [5.238, -0.07, 21.376], [9.14, 3.028, 17.319], [3.49, 3.771, 21.87], [1.576, -0.13, 19.347], [-0.07, 3.9, 19.764], [5.248, 5.025, 19.267], [3.492, 7.584, 23.392], [1.597, 4.806, 19.026], [8.826, 9.79, 15.071], [2.992, -0.447, 16.361], [6.984, 3.968, 19.672], [3.484, 3.842, 19.6], [5.241, 6.435, 22.973], [1.707, 3.378, 17.625], [0.87, 5.896, 17.384], [2.5, 0.937, 17.925], [6.987, -0.114, 23.333], [3.493, 5.14, 23.345], [4.534, 1.74, 15.827], [6.502, 6.687, 15.813], [3.134, 6.227, 19.256], [3.491, 9.019, 21.856], [6.928, 9.675, 15.701], [2.066, 1.112, 15.436], [6.991, 5.14, 23.35], [5.018, 9.556, 17.666], [8.741, 7.906, 21.582], [0.011, 9.047, 19.658], [8.802, 9.994, 18.991], [5.24, 2.655, 21.578], [-0.002, 5.14, 23.353], [1.737, 1.181, 22.964], [2.015, 8.876, 17.985], [5.56, 0.202, 19.316], [6.568, 8.15, 17.166], [1.809, 4.531, 13.625], [-0.008, 9.021, 21.858], [-0.015, -0.114, 23.333], [8.743, 6.438, 22.978], [4.619, 5.669, 15.683], [6.99, 3.773, 21.875], [1.456, 9.008, 15.574], [3.488, 2.329, 23.394], [-0.005, 7.584, 23.392], [1.22, 4.594, 15.805], [0.407, 2.949, 14.88], [9.572, -0.207, 16.886], [7.545, 1.116, 19.004], [3.734, 4.769, 11.859], [8.101, 6.452, 14.753], [3.749, 8.316, 13.43], [3.974, 7.421, 16.546], [5.669, 0.427, 14.265], [3.162, 2.763, 14.265], [7.88, 0.217, 13.351], [5.672, 6.932, 18.651], [8.429, 8.246, 17.791], [6.888, 2.46, 13.249], [0.184, 7.943, 17.022], [0.334, 1.729, 16.849], [3.521, 6.455, 13.951], [1.627, 10.161, 13.997]]}, "run_times": ["melt and quench of 2 cells with the learned potential PET-MAD, 64 runs (162 atoms): 3,751 to 5,517 s each on 4 vCPUs (AMD EPYC).", "r²SCAN relaxation, 128 runs (162 atoms): 134 to 1,151 s each on 16 vCPUs (AMD EPYC, Intel Xeon).", "HSE06 single point, 4 runs (162 atoms): 426 to 586 s each on 16 vCPUs (AMD EPYC)."]}